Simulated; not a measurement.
{"formula": "Ni", "space_group": "P6_3/mmc", "property": "magnetocrystalline anisotropy and orbital moments", "method": {"name": "r²SCAN with spin–orbit coupling, in the projected form, by second variation, summed by tetrahedra", "program": "dft", "known_error": "On 20 ferromagnetic metals in our tests, given their measured structures and orders, it had the measured easy direction for 16 and the anisotropy constant within a factor of two for 10, but another order can reverse its sign. r²SCAN has no unique form for spins that can tilt. On 60 random magnets with small cells, in the DFT code but with smearing, older PAW data and coarser k-meshes, the spin–orbit part in its multicollinear form, which we trust less, differed from the projected form's by a median of 21%, and had the other sign for 6. In the projected form, second variation came within 10% of self-consistent runs for 56 of the 58 of those that had both."}, "notes": ["The anisotropy is for 0 K, and includes the dipolar energy. We haven't tested the orbital moments against measurements.", "The remaining notes are on the crystal's structure and ground state.", "A real form can lie above another if it is made at high pressure or temperature. DFT can also misrank two forms, as r²SCAN puts rutile above anatase, and hcp Co above bcc.", "r²SCAN can give a metal moments that are too large, or that the real one lacks, and can choose the wrong order."], "structure": {"cell": {"a": 2.446, "c": 4.071}, "sites": [["Ni", "2c", "1/3", "2/3", 0.25]], "relaxed_in": "r²SCAN", "starting_structure": "a calculated one from the Materials Project"}, "values": {"anisotropy_constant_MJ_per_m3": -2.51, "anisotropy_energy_meV_per_magnetic_atom": -0.17, "easy_plane_at_right_angles_to": "c", "direction_is_clear_of_the_k_point_error": true, "field_that_turns_it_out_of_the_plane_T": 8.2, "spin_magnetisation_T": 0.77, "orbital_moments_μB": {"spins along c": {"Ni": 0.052}, "spins along a": {"Ni": 0.057}}}, "measured": ["Measured on Ni (Fm-3m): magnetic anisotropy constant -0.0051 MJ/m³ (287 K, K1 from magnitude only, higher anisotropy constants neglected, approach to saturation).", "Measured on Ni (fcc, Fm-3m): magnetic anisotropy constant -0.0057 MJ/m³ (single crystal, 298 K, cubic K1).", "Measured on Ni (phase not stated): magnetic anisotropy constant -0.005 MJ/m³ (298 K, K1, cubic).", "Measured on Ni (Fm-3m): saturation magnetisation 0.609 T (300 K).", "Measured on Ni (fcc, Fm-3m): saturation magnetisation 0.63 T.", "Measured on Ni (fcc, Fm-3m): saturation magnetisation 0.61 T (293 K)."], "ground_state": {"method": "r²SCAN", "program": "dft", "energy_above_hull_meV_per_atom": 47, "magnetic_order": "ferromagnetic"}, "notes_on_the_results": {"notes": ["Spin–orbit coupling is added to the collinear state by second variation. In r²SCAN the spin moments within atomic spheres are Ni 0.76 μB.", "The spins lie in the plane at right angles to c. Along c they cost 0.165 meV per magnetic atom more, so K = −2.51 MJ/m³, to within about 0.30 from the k-points and how they are summed.", "In meV per magnetic atom, the energy along a less that along c is made of −0.126 from spin–orbit coupling in second variation with smearing, −0.040 from removing the smearing and +0.000 from the dipolar fields between the atoms (without a sample's shape). Half the change in each element's spin–orbit energy is Ni −0.125. That would add up to the first part if second order were exact.", "Orbital moments are means over a site's atoms, projected on orthogonalised (Löwdin) atomic orbitals, in second variation, and positive where parallel to the atom's spin.", "As a magnet it has no easy axis, and so no magnetic hardness.", "The dipolar part is summed over the spin density of the run without spin–orbit coupling. It leaves out each atom's field on itself, taking an atom to be all the points that lie nearest to it.", "In its projected form, r²SCAN sees the spin density only along the direction that is being tested, so a tilt of the spins away from that direction has no exchange field.", "The finest k-mesh has 54,675 points. The directions' energies are summed on it by tetrahedra, which have no smearing but converge more slowly with the k-mesh. The density, the spin and orbital moments and the elements' shares have a Gaussian smearing of 0.1 eV. The PAW data and the cutoff, of 528 eV, are the defaults of the DFT code.", "The remaining notes are on the crystal's structure and ground state.", "The crystal lies 47 meV per atom above another structure of this formula, a measured one (COD 9013024) in space group Fm-3m."]}, "run_times": {"this_property": ["r²SCAN single point (2 atoms, 2,025 k-points, spin-polarised): 21 s on 4 vCPUs (Intel Xeon).", "NumPy and SciPy, dipolar sum over the spin density: 2 s on 4 vCPUs (Intel Xeon).", "r²SCAN single point with force-theorem magnetic anisotropy, continued from the converged state, 2 runs (2 atoms, 2,025 k-points, spin-polarised): 2.0 min (16,200-point k-mesh for the non-self-consistent bands) and 2.7 min (54,675-point k-mesh for the non-self-consistent bands) on 4 vCPUs (Intel Xeon).", "Together these used 21 vCPU-minutes."]}}